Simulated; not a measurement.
{"material": "amorphous SiO₂/largely crystalline HfO₂ with an oxide layer of Al", "family": "dipole layers between amorphous silica and largely crystalline hafnia", "design": {"dopant": "Al", "codopant": null, "share": 50}, "added_cations_1e14_per_cm2": {"Al": 7.26}, "method": "Learned potentials made this structure. NEP89 quenched the two films, and PET-MAD relaxed them, and then, with every mass set to 25 u, melted the middle of the stack at 5000 K, held it at 3200 K for 4.5 ps, cooled it to 1400 K in 9 ps and then to 100 K, and relaxed it. r²SCAN at 500 eV (PAW, Γ point, dipole correction) then relaxed it for up to 12 steps, towards 0.12 eV/Å. Atoms tagged 0 stayed where the potentials put them, and those tagged 2 moved as one body. The undoped stacks' and crystalline oxides' values were calculated beforehand in the DFT code, with the same PAW files. A threshold shift is the vacuum step of a blank, which is the same stack with a layer of HfO₂, less this stack's.", "check_against_measurements": "This method missed its check: for six elements, differences between mean shifts were 0.32 V off, where 0.25 was allowed and predicting no change gives 0.44. That supports a large change's direction, and not its size. The other quantities are unchecked. Measured with Al alone, in other stacks: +40 mV for each 10¹⁴/cm² (Suarez-Segovia et al., IEEE Electron Device Letters), and +0.12 V for 0.56 nm of its oxide (Zheng et al., IEEE Transactions on Electron Devices, 2022).", "limits": "There is no silicon channel, gate metal or fixed charge, and the layer was put at the interface by hand. The potentials have no explicit long-range electrostatics. PET-MAD's energies favour large dipoles more than r²SCAN's do, so it probably exaggerates differences between layers. The slab's free faces can set its gap. The melt's height is fixed by an assumed volume for each oxide, which the added thickness mostly repeats.", "note": "This is one small glass. Its step scatters from glass to glass by 0.6 to 1.2 V, depending on the layer, so only the mean of many is a prediction. A state's shares are as the DFT code divides it among the atoms, and another division would give other shares.", "zero_of_the_shifts": "The blank only adds HfO₂ to HfO₂, which should shift nothing, yet its vacuum step lies 0.26 ± 0.05 V from that of the stack with no layer, for an unknown cause. So the zero of these shifts is unsure by about that much, and those from the blank were mostly more negative than the measured ones.", "threshold_shift_of_all_cells_V": {"mean": 0.183, "standard_error": 0.08, "cells": 128, "mean_from_the_stack_with_no_layer": 0.448}, "r2SCAN": {"vacuum_step_hafnia_less_silica_eV": -3.374, "slab_gap_eV": 2.733, "highest_filled_state_shares": {"O": 0.95, "Si": 0.03, "Hf": 0.01, "Al": 0.01}, "lowest_empty_state_shares": {"O": 0.4, "Si": 0.0, "Hf": 0.6, "Al": 0.0}, "threshold_shift_V": 2.358, "largest_force_left_eV_per_angstrom": 0.07, "dopants": {"Al": {"effective_coordination_number": 4.28, "oxygen_bond_angstrom": 1.801, "share_of_its_oxygens_on_Si": 0.48, "share_of_its_oxygens_on_Hf": 0.62}}, "Si_O_Si_bridges": 39, "oxygens_on_one_Si": 18, "O_O_bonds": 0}, "structure_from_the_learned_potentials": {"cell_angstrom": [10.5, 10.5, 29.0], "elements": "O Si O O O Si Si Si Si O O Si O O O O Si O O O O O O Si O Si O O O O O Si O O O O Si O O Si O O Si O Si Si O O O Si Si Si Si O Si Si O Si O O O Si Si O O O O O O O O O O Hf O O O Hf Hf Hf O O O Hf O O O O Hf Hf Hf Hf O Hf Hf O O O O O Hf Hf O O O Hf Hf Hf O O O O O O O Hf O O O O O O O Hf O O Hf Hf Hf O O Hf O O O O Hf O O O O O O Hf Al Al O Al O O Al Al O Al O Al O O O O O Al O O", "tags": "10011101111111000001100011010111011110101011100001010001110100000111000122221112212121111111212211222121222122221112111221121212211122112211221211111111111111111111", "positions_angstrom": [[3.073, 10.055, 15.194], [4.524, 10.298, 6.118], [1.972, 4.996, 6.664], [3.397, 10.357, 10.192], [2.415, 6.193, 10.986], [6.149, 2.079, 11.936], [3.104, 3.962, 7.234], [9.786, 0.911, 15.991], [6.932, 9.808, 10.709], [1.026, 9.18, 9.96], [10.134, 0.96, 17.618], [2.953, 3.035, 14.758], [4.536, 1.81, 11.924], [6.951, 3.03, 10.802], [4.598, 0.019, 7.756], [3.506, 0.895, 5.455], [0.924, 6.164, 7.129], [7.426, 4.479, 6.511], [9.435, 8.549, 8.828], [0.958, 4.444, 10.403], [6.654, 0.518, 11.798], [1.912, 10.171, 7.06], [0.801, 6.593, 8.698], [9.848, 1.529, 6.462], [0.357, 0.177, 15.124], [0.561, 6.714, 16.206], [3.828, 8.836, 5.894], [5.84, 10.208, 15.603], [4.62, 3.964, 6.567], [2.429, 2.85, 13.283], [6.013, 6.953, 13.014], [0.201, 7.886, 9.587], [3.237, 8.404, 8.412], [6.401, 2.866, 13.344], [8.462, 6.5, 13.049], [1.659, 9.688, 12.57], [3.031, 2.408, 11.8], [7.57, 10.186, 7.711], [9.41, 4.839, 15.059], [2.565, 8.672, 6.938], [8.367, 0.226, 15.73], [9.697, 3.078, 6.869], [9.729, 6.008, 13.861], [7.443, 8.377, 11.363], [7.232, 6.879, 11.955], [2.15, 1.126, 6.338], [9.974, 0.565, 7.775], [9.91, 5.659, 6.745], [6.497, 2.114, 7.098], [2.587, 4.755, 10.15], [7.138, 0.727, 6.528], [7.241, 9.623, 15.986], [8.919, 4.444, 7.217], [8.658, 4.427, 8.836], [4.135, 9.626, 9.041], [7.272, 4.342, 9.84], [5.665, 9.37, 9.759], [0.833, 5.803, 11.337], [6.092, 4.233, 8.713], [1.844, 1.572, 11.163], [2.488, 2.455, 7.234], [8.942, 10.105, 8.594], [6.124, 3.7, 7.17], [1.508, 7.546, 6.455], [8.492, 1.073, 5.683], [7.223, 5.696, 10.801], [8.287, 10.477, 10.027], [10.32, 7.0, 10.927], [3.309, 4.565, 8.699], [6.03, 0.002, 5.582], [0.724, 1.404, 5.605], [3.442, 3.792, 11.076], [3.672, 2.655, 21.727], [5.422, 3.772, 22.008], [0.175, 5.182, 21.527], [5.415, 5.143, 23.477], [7.143, 6.833, 17.944], [7.123, 0.188, 19.471], [7.209, 5.399, 19.388], [7.175, 1.189, 23.118], [7.173, 10.432, 21.536], [9.023, 1.274, 19.846], [1.921, 10.392, 23.49], [5.379, 2.571, 18.008], [7.17, 7.906, 21.719], [5.507, 9.254, 19.729], [0.187, 8.898, 18.183], [9.425, 2.588, 16.006], [8.824, 7.967, 18.287], [3.732, 0.027, 19.333], [0.167, 5.38, 19.402], [9.001, 2.624, 18.345], [3.66, 5.183, 21.527], [3.366, 6.384, 15.545], [8.926, 3.77, 22.011], [8.919, 5.145, 23.478], [0.368, 3.752, 17.903], [5.586, 4.008, 19.591], [8.928, 10.393, 23.488], [5.423, 10.393, 23.491], [5.42, 9.023, 22.018], [3.679, 5.256, 19.35], [3.669, 10.431, 21.534], [3.532, 3.592, 18.069], [0.175, 2.656, 21.729], [3.666, 6.434, 23.112], [1.923, 3.773, 22.015], [0.184, 0.036, 19.414], [0.174, 10.433, 21.53], [0.168, 7.907, 21.722], [5.426, 2.336, 23.538], [1.915, 7.586, 23.542], [8.984, 4.008, 19.903], [1.817, 6.573, 19.26], [1.901, 1.291, 19.093], [3.674, 1.186, 23.118], [7.998, 4.362, 17.696], [5.343, 6.499, 19.647], [3.862, 6.257, 17.647], [1.925, 2.335, 23.545], [5.42, 7.583, 23.54], [7.252, 1.681, 18.085], [4.265, 2.117, 15.042], [7.167, 6.436, 23.107], [2.584, 7.38, 14.164], [7.165, 5.182, 21.523], [1.622, 9.196, 14.353], [8.92, 9.024, 22.014], [0.174, 1.184, 23.118], [5.353, 1.298, 19.704], [8.983, 6.566, 19.734], [5.263, 7.735, 18.015], [7.176, 2.656, 21.724], [8.916, 7.585, 23.539], [10.332, 7.244, 14.839], [1.86, 4.054, 19.891], [1.918, 9.024, 22.015], [3.668, 7.906, 21.728], [6.666, 5.196, 14.986], [5.119, 7.35, 15.855], [1.919, 5.144, 23.489], [8.924, 2.336, 23.545], [8.787, 9.271, 19.852], [0.168, 6.437, 23.112], [5.565, 3.603, 14.674], [6.456, 6.968, 14.703], [1.926, 9.341, 19.905], [1.896, 8.189, 18.398], [7.602, 8.168, 15.4], [0.391, 5.447, 12.889], [1.873, 10.319, 10.968], [0.307, 3.845, 15.978], [4.236, 0.968, 17.5], [4.337, 0.49, 15.754], [10.074, 6.449, 17.467], [7.79, 4.229, 15.93], [1.361, 5.336, 15.898], [3.549, 8.899, 18.103], [1.764, 2.839, 15.838], [3.88, 4.469, 14.848], [7.269, 9.387, 17.69], [1.94, 2.928, 18.44], [6.298, 3.15, 16.24], [1.779, 7.696, 16.614]]}, "structure_after_r2SCAN": {"cell_angstrom": [10.5, 10.5, 29.0], "elements": "O Si O O O Si Si Si Si O O Si O O O O Si O O O O O O Si O Si O O O O O Si O O O O Si O O Si O O Si O Si Si O O O Si Si Si Si O Si Si O Si O O O Si Si O O O O O O O O O O Hf O O O Hf Hf Hf O O O Hf O O O O Hf Hf Hf Hf O Hf Hf O O O O O Hf Hf O O O Hf Hf Hf O O O O O O O Hf O O O O O O O Hf O O Hf Hf Hf O O Hf O O O O Hf O O O O O O Hf Al Al O Al O O Al Al O Al O Al O O O O O Al O O", "tags": "10011101111111000001100011010111011110101011100001010001110100000111000122221112212121111111212211222121222122221112111221121212211122112211221211111111111111111111", "positions_angstrom": [[3.669, 9.496, 15.113], [4.524, 10.298, 6.118], [1.972, 4.996, 6.664], [3.371, 10.503, 10.066], [2.358, 6.055, 10.949], [6.245, 1.931, 11.854], [3.104, 3.962, 7.234], [10.368, 0.476, 15.809], [6.934, 9.663, 10.685], [0.997, 9.114, 10.084], [10.646, 0.493, 17.453], [3.433, 2.641, 14.854], [4.615, 1.802, 11.99], [6.977, 2.862, 10.673], [4.598, 0.019, 7.756], [3.506, 0.895, 5.455], [0.924, 6.164, 7.129], [7.426, 4.479, 6.511], [9.435, 8.549, 8.828], [0.912, 4.333, 10.204], [6.619, 0.34, 11.78], [1.912, 10.171, 7.06], [0.801, 6.593, 8.698], [9.848, 1.529, 6.462], [0.971, -0.281, 15.01], [1.07, 6.241, 16.008], [3.828, 8.836, 5.894], [6.426, 9.854, 15.515], [4.62, 3.964, 6.567], [2.607, 2.668, 13.507], [6.166, 6.725, 13.055], [0.176, 7.857, 9.595], [3.237, 8.404, 8.412], [6.725, 2.654, 13.22], [8.565, 6.334, 13.16], [2.248, 9.336, 12.472], [3.06, 2.277, 11.927], [7.57, 10.186, 7.711], [9.712, 4.511, 14.991], [2.565, 8.672, 6.938], [8.951, -0.184, 15.498], [9.697, 3.078, 6.869], [9.914, 5.721, 13.814], [7.469, 8.223, 11.343], [7.333, 6.722, 11.941], [2.15, 1.126, 6.338], [9.974, 0.565, 7.775], [9.91, 5.659, 6.745], [6.497, 2.114, 7.098], [2.556, 4.628, 10.122], [7.138, 0.727, 6.528], [7.824, 9.255, 15.877], [8.919, 4.444, 7.217], [8.658, 4.427, 8.836], [4.135, 9.626, 9.041], [7.298, 4.236, 9.804], [5.628, 9.265, 9.78], [0.766, 5.662, 11.171], [6.092, 4.233, 8.713], [1.823, 1.389, 11.484], [2.488, 2.455, 7.234], [8.942, 10.105, 8.594], [6.124, 3.7, 7.17], [1.508, 7.546, 6.455], [8.492, 1.073, 5.683], [7.314, 5.521, 10.849], [8.277, 10.393, 10.046], [10.255, 6.896, 10.887], [3.309, 4.565, 8.699], [6.03, 0.002, 5.582], [0.724, 1.404, 5.605], [3.306, 3.641, 11.114], [4.252, 2.156, 21.554], [6.002, 3.273, 21.835], [0.755, 4.683, 21.353], [5.995, 4.644, 23.304], [7.686, 6.425, 17.822], [7.711, -0.27, 19.311], [7.762, 4.964, 19.25], [7.755, 0.69, 22.944], [7.752, 9.933, 21.363], [9.599, 0.816, 19.69], [2.501, 9.894, 23.316], [5.942, 2.1, 17.899], [7.749, 7.407, 21.546], [6.081, 8.77, 19.547], [0.768, 8.44, 18.006], [10.061, 2.127, 15.773], [9.398, 7.504, 18.126], [4.276, -0.438, 19.157], [0.73, 4.892, 19.237], [9.544, 2.169, 18.19], [4.24, 4.684, 21.353], [3.929, 6.033, 15.389], [9.505, 3.272, 21.838], [9.498, 4.646, 23.305], [0.847, 3.338, 17.75], [6.167, 3.512, 19.475], [9.507, 9.894, 23.315], [6.002, 9.895, 23.318], [5.999, 8.525, 21.845], [4.214, 4.758, 19.183], [4.249, 9.932, 21.361], [4.134, 3.122, 17.931], [0.754, 2.157, 21.556], [4.245, 5.935, 22.939], [2.502, 3.274, 21.842], [0.761, -0.419, 19.227], [0.754, 9.934, 21.357], [0.748, 7.408, 21.548], [6.006, 1.837, 23.364], [2.494, 7.087, 23.368], [9.547, 3.528, 19.754], [2.375, 6.098, 19.119], [2.453, 0.828, 18.874], [4.253, 0.687, 22.944], [8.509, 3.926, 17.585], [5.884, 5.998, 19.51], [4.403, 5.78, 17.497], [2.505, 1.836, 23.372], [6.0, 7.084, 23.366], [7.812, 1.232, 17.935], [4.719, 1.672, 14.938], [7.747, 5.937, 22.934], [3.004, 6.883, 14.006], [7.745, 4.683, 21.349], [2.185, 8.752, 14.205], [9.5, 8.525, 21.841], [0.754, 0.686, 22.945], [5.919, 0.805, 19.563], [9.547, 6.098, 19.576], [5.784, 7.26, 17.895], [7.756, 2.158, 21.551], [9.495, 7.087, 23.365], [10.744, 6.863, 14.744], [2.415, 3.548, 19.681], [2.498, 8.525, 21.842], [4.248, 7.408, 21.554], [7.009, 4.88, 14.962], [5.625, 7.055, 15.778], [2.499, 4.645, 23.315], [9.503, 1.837, 23.371], [9.38, 8.793, 19.702], [0.748, 5.939, 22.938], [5.998, 3.264, 14.63], [6.964, 6.644, 14.608], [2.483, 8.866, 19.747], [2.442, 7.698, 18.245], [8.137, 7.765, 15.365], [0.394, 5.162, 12.692], [1.976, 10.207, 11.002], [0.802, 3.402, 15.84], [4.778, 0.51, 17.362], [4.874, 0.035, 15.616], [10.64, 5.982, 17.318], [8.177, 3.95, 15.857], [1.802, 4.853, 15.619], [4.078, 8.425, 17.959], [2.364, 2.391, 16.081], [4.356, 4.048, 14.907], [7.941, 9.027, 17.561], [2.497, 2.435, 18.061], [6.811, 2.745, 16.124], [2.326, 7.162, 16.467]]}, "run_times": ["melt and quench of 2 cells with the learned potential PET-MAD, 64 runs (164 atoms): 2,243 to 5,578 s each on 4 vCPUs (AMD EPYC, Intel Xeon).", "r²SCAN relaxation, 128 runs (164 atoms): 92 to 671 s each on 16 vCPUs (AMD EPYC, Intel Xeon).", "HSE06 single point, 4 runs (164 atoms): 344 to 856 s each on 16 vCPUs (AMD EPYC, Intel Xeon)."]}